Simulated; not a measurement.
{"formula": "Sr2NiIrAl4", "space_group": "Amm2", "property": "orbital make-up of the electronic states", "method": {"name": "r²SCAN, with Löwdin's projections of the states", "program": "our DFT code", "known_error": "In our tests on 61 crystals, our DFT code and VASP agreed within 0.05 eV on a centre and 1 point on a share nine times in ten, but another choice of orbitals often changes a share by 10 to 60% of itself, and typically moves a centre by 0.1 eV, or by 0.3 for an early metal's d and 0.7 for a metal's p."}, "notes": ["Our DFT code projects the states on free atoms' orbitals, made orthogonal by Löwdin's method, and our own script averages over energy, so counts and shares are approximate.", "A shell's centre is the mean energy of the middle 80% of its filled states, over all its element's atoms, and its marks are the means around their 10% and 90% points. Its count includes its share of the bonds, so a formally empty shell has one too.", "Energies are from the Fermi level, and states are counted down to −12 eV, or −17 for Al 3p. A shell may have gaps between its marks, so its centre is a mean and needn't be a level. Weight in a distant band can pull a mark far out, and the centre too.", "Densities of states are of both spins, and are converged to about 5%, except beside narrow peaks and in dips. Those at the Fermi level are averaged over about 0.1 eV, so beside a steep edge they take in its tail.", "The rest of the states lies in shells that aren't named, such as most elements' outer s, or in no orbital, as between the atoms. Most metals' empty p shells aren't projected on, so their neighbours' counts and shares take in part of that weight.", "The empty d shell of Sr is projected on for the shares, and not for the counts.", "The d shell of Sr is wide enough to take in part of the neighbours' states, so its weight at the Fermi level can be too high.", "These states are calculated without spin–orbit coupling, which would split Ir 5d."], "values": {"filled_shells": {"Ni 3d": {"electrons_per_atom": 9.0, "centre_eV": -1.93, "lower_mark_eV": -2.9, "upper_mark_eV": -1.1}, "Ir 5d": {"electrons_per_atom": 8.4, "centre_eV": -2.82, "lower_mark_eV": -4.6, "upper_mark_eV": -1.3}, "Al 3p": {"electrons_per_atom": 2.5, "centre_eV": -2.78, "lower_mark_eV": -6.3, "upper_mark_eV": -0.5}}, "states_at_the_fermi_level_per_eV_per_atom": 0.48, "mean_states_per_eV_per_atom_in_ranges_from_the_fermi_level": {"−1.5 to 0 eV": 0.6, "−0.3 to 0 eV": 0.45, "0 to 0.3 eV": 0.47, "0 to 1.5 eV": 0.38}, "shares_at_the_fermi_level_percent": {"Al 3p": 42, "Sr 4d": 25, "Ir 5d": 11, "Ni 3d": 9, "the rest": 12}, "states_at_the_fermi_level_per_eV_per_atom_of_its_element": {"Sr 4d": 0.48, "Ni 3d": 0.36, "Ir 5d": 0.43, "Al 3p": 0.4}}, "structure": {"cell": {"a": 7.237, "b": 4.162, "c": 11.439}, "sites": [["Sr", "2a", 0, 0, 0], ["Sr", "2b", 0.5, 0, 0.0922], ["Ni", "2a", 0, 0, 0.2645], ["Ir", "2b", 0.5, 0, 0.8244], ["Al", "4c", 0.182, 0, 0.7299], ["Al", "4c", 0.3068, 0, 0.3573]], "relaxed_in": "r²SCAN", "starting_structure": "a calculated one from the Open Quantum Materials Database"}, "ground_state": {"method": "r²SCAN", "program": "our DFT code", "energy_above_hull_meV_per_atom": 20, "magnetic_order": "none"}, "notes_on_the_results": {"notes": ["Within 1.5 eV of the Fermi level the density of states, per eV and atom and averaged over about 0.1 eV, is highest (0.78) at −0.70 eV. Within 1.5 eV of the Fermi level it is lowest (0.25) at the upper end of that range."]}, "run_times": {"this_property": ["Our DFT code, r²SCAN single point with density of states, 2 runs (8 atoms, 405 k-points, 2,601-point k-mesh for the density of states): 40 s each on 16 vCPUs (AMD EPYC).", "Of these, the runs added for the analysis of the shells (methods run: r²SCAN) used 11 vCPU-minutes.", "Of these, the runs added for the analysis of the Fermi level (methods run: r²SCAN) used 11 vCPU-minutes.", "A calculation may also rest on runs that weren't added for it."]}}